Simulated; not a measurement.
{"step": "Ru(Me-amd)2(CO)2* → Ru(Me-amd)2(CO)* + CO*", "covered_by": "Me-amd*, 3 in the cell, or 1.8 a nm²", "abbreviations": {"Me-amd": "N,N'-dimethylacetamidinate, C4H9N2"}, "face": "Ru(10-15)", "about": "Part of a network of reactions for the thermal atomic layer deposition of Ru on itself. The slab was cut from the crystal at rev-vdW-DF2's lattice (a = 2.711, c = 4.276 Å), and is 7.2 Å thick, with its lowest 50% of atoms held. It has narrow (0001) terraces, between steps of both close-packed sorts. In rev-vdW-DF2's tests of this slab with Cl, CO and an adatom, a finer k-mesh than the energies' moved an energy of adsorption by up to 0.01 eV (0.6%), a wider cell (where the site was the same) by 0.01 eV (0.6%), and more held layers by 0.13 eV (7.0%), where the percentages are of those energies' mean size.", "method": "Plane-wave PAW DFT in our DFT code. rev-vdW-DF2 made the structures and vibrations, from starts that learned potentials proposed, and r²SCAN+rVV10, optB88-vdW and RPBE are single points on those structures. optB88-vdW is close kin to rev-vdW-DF2, so their agreement shows little. RPBE has no dispersion, so it binds large fragments too weakly, to the slab and to each other. A star marks what is adsorbed. Energies are electronic, with no zero-point energy unless they say so. PET-MAD ran with D3 dispersion. The slab is Ru100, with its lowest 50 atoms held, in a cell of 1.69 nm² by 25 Å, with a dipole correction. Its k-mesh is 2×2 shifted for structures and 2×2 shifted for energies, which are extrapolated from a Gaussian smearing of 0.2 eV. Each energy had a search for lower electronic states. rev-vdW-DF2's also tested for a magnet, and the other methods have spin only where it found one. In a bond or a structure the slab's atoms are marked (s) and the layer's (l), and z is from the slab's highest atom under the layer alone. Atoms count as bonded within 1.22 times the sum of their covalent radii plus 0.1 Å, and hollows of different stacking aren't told apart. Wavenumbers are with the slab held still, so by the reduced mass the stretch of a bond to one of its atoms is too low, by up to about half where that atom is much the lighter. The layer is held still too, so the stretch of a heavy atom's bond to one of its light atoms can be several times too low. The layer's copies are spectators, and whatever the equation names is added to them. Every structure has that same count, which stay whole on the slab but are arranged anew, and its energy is taken against the layer alone, as its own search arranged it, which needn't be the lowest way. What is added can squeeze the spectators into the rest of a small cell, which can cost more than on a wide face at this coverage. Only a metal atom that is added, bare or in a complex, may bond to spectators, and not if one of its ligands is their like. Any other bond to one counts as another species, and so as another step. Whether such a layer would form, or last at a process's temperature, isn't tested here. Each reactant and product is at its lowest found, in a cell of its own with the whole layer. But Ru(Me-amd)2(CO)2* was sought by landing the free molecule, so a lower form may lie behind a barrier. A path may pass through such a form, and the values still count from the given one.", "the_layer_alone_in_rev-vdW-DF2": {"copies_by_their_bonds": {"N to 1 Ru (×2)": 3}}, "search": "The learned potential PET-MAD began 18 scans and 40 guesses with the bonds half made, tried tops in 112 further arrangements of the spectators, and refined the lowest. DFT tried 2 of its lowest paths, and a lower one may exist. Moves between sites, of the spectators too, are taken to be faster than the step.", "known_errors": ["Against 15 barriers of small molecules on Ru, Rh, Ir and NiAl, derived from measurements (three are those of functionals that match molecular beams, one of them RPBE), the mean absolute error was 0.41 eV (46% of the mean size) in rev-vdW-DF2, 0.50 (55%) in r²SCAN+rVV10, 0.35 (39%) in optB88-vdW and 0.16 (18%) in RPBE. On average rev-vdW-DF2 put the 7 from the gas 0.56 eV (77%) too low, the 5 splittings on the surface 0.29 eV (31%) too low and the 3 recombinations 0.28 eV (22%) too high. In rev-vdW-DF2, 29 differences between them of over 0.2 eV (0.87 on average) were 58% off, and 86% had the right sign. So rev-vdW-DF2 missed our pass mark (0.2 eV and 25%, with differences under 50% off and 85% right in sign). RPBE met it. Trends between faces are barely tested. No measured case had a halogen, a precursor or a large ligand, or was on Mo or a silicide.", "In all 26 whole reactions that were checked against tabulated enthalpies (of metal halides, carbonyls and RuO₄), all four methods put the way from the gaseous precursor to the film too far uphill, by a mean 1.6 to 1.9 eV a molecule (47% to 57% of the mean size). Their spread doesn't show this error, and how it's shared among the steps is unknown.", "That check is of clean faces. Among spectators only two values were checked, water's binding among O on Ru and CO's barrier to burning among O on Rh (with 0.44 of a layer, against the measured 0.5), and the mean absolute error was 0.18 eV (20% of the mean size) in rev-vdW-DF2, 0.33 (37%) in r²SCAN+rVV10, 0.18 (21%) in optB88-vdW and 0.27 (30%) in RPBE. These are too few for a pass.", "A lower arrangement may exist. A fragment that is no step's reactant has seldom had such a start.", "Of 161 random states and tops on covered faces, a search twice as long from another seed found one lower by over 0.1 eV for 29 (18%), by 1.12 eV at most, and only a higher one for 25. It found one for 1 of the 2 that had none.", "In 14 random cases with no spin in the narrower cells, VASP's r²SCAN+rVV10 gave the saddles' heights over their two ends within 0.008 eV of this program's on average (1.0% of their mean size), and 0.04 eV at worst."], "outcome": "The top is a saddle that was converged on DFT's forces, with a negative curvature along its mode. DFT relaxations from its two sides gave the structures before and after it. Those could stop at 0.05 eV/Å, so either may be a shelf and no true minimum.", "top_above_the_reactants_eV": {"covered": {"rev-vdW-DF2": 0.48, "r²SCAN+rVV10": 0.6, "optB88-vdW": 0.59, "RPBE": 0.71, "range": "0.23 eV, 39% of their mean size (0.12 eV without RPBE)"}, "clean": {"rev-vdW-DF2": 0.45, "r²SCAN+rVV10": 0.54, "optB88-vdW": 0.48, "RPBE": 0.49}}, "top_above_the_free_molecule_eV": {"covered": {"rev-vdW-DF2": -3.54, "r²SCAN+rVV10": -4.2, "optB88-vdW": -3.5, "RPBE": 1.7, "range": "5.90 eV, 182% of their mean size (0.70 eV without RPBE)", "signs": "differ, but only by RPBE's"}, "clean": {"rev-vdW-DF2": -5.22, "r²SCAN+rVV10": -5.89, "optB88-vdW": -5.06, "RPBE": -1.39}}, "rise_of_the_top_from_the_clean_face_eV": {"rev-vdW-DF2": 1.68, "r²SCAN+rVV10": 1.69, "optB88-vdW": 1.56, "RPBE": 3.09, "range": "1.53 eV, 76% of their mean size (0.13 eV without RPBE)", "signs": "agree"}, "rates": {"about": "By transition-state theory, at kT/h over the highest in free energy of the top and the two sides, with no tunnelling, diffusion or count of equivalent paths. Where two fragments meet, a constant is per site, and is to be multiplied by both coverages. The adsorbate's atoms vibrate harmonically on a rigid slab, with imaginary modes and those under 50 cm⁻¹ raised to that, which understates the entropy of what is loosely bound. They leave out the layer's own vibrations and the entropy of its arrangements. The products apart have no energy here, so no rise to them is counted.", "°C": [200, 300, 400], "forward": {"rev-vdW-DF2_zero_point_change_to_the_top_eV": -0.06, "rev-vdW-DF2_prefactor_over_the_top_at_300_°C_per_s": "2.2e+12", "log10_rate_constant_per_s": {"rev-vdW-DF2": [7.8, 8.6, 9.2], "r²SCAN+rVV10": [6.5, 7.5, 8.3], "optB88-vdW": [6.6, 7.7, 8.4], "RPBE": [5.3, 6.6, 7.5], "range": [2.5, 2.0, 1.7], "range_without_RPBE": [1.3, 1.1, 0.9]}}, "from_the_gas": {"about": "Of an ideal gas that is trapped at every collision, and then either leaves or takes this step, on 15 sites a nm². It assumes a free way to where the path begins, which may be a ready hole in the layer, so the real chance may be orders of magnitude lower.", "collisions_per_site_and_s_at_10_Pa": [4500.0, 4100.0, 3700.0], "log10_chance_per_collision_if_the_way_in_is_free": {"rev-vdW-DF2": [0.0, 0.0, 0.0], "r²SCAN+rVV10": [0.0, 0.0, 0.0], "optB88-vdW": [0.0, 0.0, 0.0], "RPBE": [-31.2, -28.1, -25.8], "range": [31.2, 28.1, 25.8], "range_without_RPBE": [0.0, 0.0, 0.0]}}}, "in_rev-vdW-DF2": {"apart": {"Ru(Me-amd)2(CO)2*": "Ru to 2 Ru; N to 1 Ru (×4); C to 1 Ru (×2); O to 1 Ru"}, "along_the_path": {"before": {"eV_against_the_top_on_the_structures_mesh": -0.4, "parting_Ru1–C32_Å": 2.02, "bonded": "Ru to 2 Ru; N to 1 Ru (×3); C to 1 Ru (×2); N to 2 Ru; C to 2 Ru; O to 1 Ru"}, "top": {"eV_against_the_top_on_the_structures_mesh": 0.0, "parting_Ru1–C32_Å": 3.17, "bonded": "Ru to 4 Ru; N to 1 Ru (×3); C to 1 Ru (×2); N to 2 Ru; C to 3 Ru"}, "after": {"eV_against_the_top_on_the_structures_mesh": -0.86, "parting_Ru1–C32_Å": 4.57, "bonded": "Ru to 4 Ru; N to 1 Ru (×3); C to 1 Ru (×2); N to 2 Ru; C to 2 Ru"}}, "at_the_top": {"bonds_to_the_slab_Å": {"Ru1–Ru(s)": [2.74, 2.85, 2.92, 2.99], "N6–Ru(s)": [2.06], "C7–Ru(s)": [2.12], "N12–Ru(s)": [2.07], "N21–Ru(s)": [2.13], "C22–Ru(s)": [2.21], "N27–Ru(s)": [2.06, 2.16], "C32–Ru(s)": [2.02, 2.03, 2.35]}, "own_bonds_Å": {"Ru1–N6": 2.08, "C2–N6": 1.45, "N6–C7": 1.41, "C7–C8": 1.5, "Ru1–N12": 2.19, "C7–N12": 1.46, "N12–C13": 1.46, "Ru1–N21": 2.17, "C17–N21": 1.47, "N21–C22": 1.45, "C22–C23": 1.51, "C22–N27": 1.39, "N27–C28": 1.47, "C32–O33": 1.21, "Ru1–C34": 1.84, "C34–O35": 1.17}, "bader_charge_e": -1.37, "bader_charges_e": {"Ru1": 0.74, "C2": 0.34, "N6": -1.02, "C7": 0.54, "C8": 0.03, "N12": -0.96, "C13": 0.34, "C17": 0.28, "N21": -0.94, "C22": 0.61, "C23": 0.02, "N27": -1.03, "C28": 0.32, "C32": 0.53, "O33": -1.11, "C34": 0.88, "O35": -1.15}, "work_function_eV": {"the_layer_alone": 3.34, "with_it": 3.11}, "wavenumbers_cm-1": "136i 77 81 87 99 118 120 132 152 164 170 182 187 190 192 206 227 233 237 249 257 264 267 292 305 328 334 341 349 365 371 406 420 433 456 461 470 495 499 509 523 546 549 586 630 733 738 876 914 999 1004 1007 1024 1061 1074 1078 1080 1085 1093 1096 1113 1128 1138 1179 1194 1296 1298 1337 1345 1355 1372 1384 1386 1388 1404 1411 1416 1418 1419 1430 1432 1437 1442 1448 1461 1577 1869 2706 2864 2886 2891 2907 2916 2927 2942 2954 2955 2984 2989 3010 3021 3021 3030 3083 3103", "to_the_nearest_spectators_Å": ["H24–H(l) 2.12", "H5–C(l) 2.52", "H14–C(l) 2.56"], "structure_Å": "Ru1 0.00 0.00 1.21; C2 -0.59 2.83 2.40; H3 -0.93 2.31 3.32; H4 -1.48 3.03 1.77; H5 -0.12 3.78 2.67; N6 0.34 2.01 1.65; C7 1.70 1.89 1.98; C8 2.38 2.76 3.00; H9 2.16 3.82 2.79; H10 3.47 2.63 2.94; H11 2.05 2.53 4.04; N12 2.01 0.47 1.94; C13 2.53 -0.09 3.18; H14 2.59 -1.18 3.09; H15 3.55 0.29 3.39; H16 1.87 0.16 4.03; C17 1.19 -2.75 1.56; H18 1.29 -3.80 1.20; H19 1.31 -2.77 2.66; H20 1.99 -2.15 1.11; N21 -0.11 -2.17 1.19; C22 -1.16 -3.01 1.73; C23 -0.84 -3.79 2.98; H24 -1.73 -4.32 3.34; H25 -0.51 -3.11 3.79; H26 -0.07 -4.55 2.81; N27 -2.48 -2.67 1.49; C28 -3.53 -2.91 2.50; H29 -4.49 -2.62 2.06; H30 -3.59 -3.96 2.81; H31 -3.33 -2.27 3.38; C32 -3.16 0.11 1.07; O33 -3.21 0.36 2.26; C34 -0.71 -0.24 2.89; O35 -1.02 -0.49 3.99; Ru(s) 0.73 0.59 -1.64; Ru(s) -0.51 -1.73 -0.86; Ru(s) -1.88 0.71 -0.81; Ru(s) 2.65 0.13 0.00; Ru(s) 1.43 2.57 0.00; Ru(s) -1.86 -3.90 -0.17; Ru(s) -3.10 -1.54 -0.11; Ru(s) -4.50 0.93 -0.20; H(l) -2.54 -6.27 3.17; C(l) -1.08 6.10 2.42; C(l) 4.55 -2.82 2.95"}}, "notes": ["Ru(Me-amd)2(CO)2* is bound differently on the clean face (Ru to 2 Ru; N to 1 Ru (×3); C to 1 Ru (×3); N to 2 Ru; O to 1 Ru), so the two faces' values are of unlike states.", "In RPBE the reactant lies above the free molecule at this structure, so barriers and rates from that state mean little there."], "doubts": ["The barrier to getting through the layer from the gas has no estimate here, and may be what limits this step.", "Some of these results are doubtful; see the notes after them."], "notes_on_the_results": {"doubts": ["In rev-vdW-DF2 1 of 4 starts of Ru(Me-amd)2(CO)2* on the clean face didn't stay as they were. The lowest of those became Ru(Me-amd)(CO)2* + Me-amd*, 0.19 eV below the given state, which may be short-lived."]}, "run_times": ["a search for a fragment's layers with the learned potential PET-MAD (220 atoms): 7,335 s on 16 vCPUs (AMD EPYC).", "anneals by molecular dynamics, and relaxations with a learned potential, and not DFT (145 atoms): 149 s on one shared H100.", "relaxations with a learned potential, and not DFT (145 atoms): 2 s on one shared H100.", "rev-vdW-DF2 relaxation of a slab in our DFT code, 4 runs (145 atoms): 814 to 1,295 s each on 16 vCPUs (AMD EPYC).", "rev-vdW-DF2 single point on a slab in our DFT code, with a search for lower electronic states, 3 runs (145 to 180 atoms): 75 to 1,061 s each on 16 vCPUs (AMD EPYC).", "a search for a fragment's poses with the learned potential PET-MAD (135 atoms): 2,408 s on 16 vCPUs (AMD EPYC).", "a search for a step's saddles with the learned potential PET-MAD, 2 runs (135 to 180 atoms): 3,630 to 3,659 s each on 16 vCPUs (AMD EPYC, Intel Xeon).", "a search for a fragment's poses among spectators with the learned potential PET-MAD (180 atoms): 3,581 s on 16 vCPUs (AMD EPYC).", "rev-vdW-DF2 search for a saddle and its ends in our DFT code, with the learned potential PET-MAD choosing the steps (180 atoms): 2,260 s on 16 vCPUs (AMD EPYC).", "r²SCAN+rVV10 single point on a slab in our DFT code, with a search for lower electronic states, 2 runs (145 to 180 atoms): 287 to 474 s each on 16 vCPUs (AMD EPYC, Intel Xeon).", "optB88-vdW single point on a slab in our DFT code, with a search for lower electronic states, 2 runs (145 to 180 atoms): 97 to 105 s each on 16 vCPUs (AMD EPYC).", "RPBE single point on a slab in our DFT code, with a search for lower electronic states, 2 runs (145 to 180 atoms): 59 to 79 s each on 16 vCPUs (AMD EPYC).", "rev-vdW-DF2 force constants of an adsorbate by finite differences in our DFT code, 6 runs (180 atoms): 1,370 to 2,237 s each on 16 vCPUs (AMD EPYC, Intel Xeon)."]}